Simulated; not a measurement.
{"material": "amorphous SiO₂/largely crystalline HfO₂ with an oxide layer of 50% Ga and 50% Sn, at 3.6×10¹⁴ cations/cm²", "family": "thinner and thicker dipole layers between amorphous silica and largely crystalline hafnia", "design": {"dopant": "Sn", "codopant": "Ga", "share": 50, "cations": 4}, "added_cations_1e14_per_cm2": {"Ga": 1.81, "Sn": 1.81}, "method": "Learned potentials made this structure. NEP89 quenched the two films, and PET-MAD relaxed them, and then, with every mass set to 25 u, melted the middle of the stack at 5000 K, held it at 3200 K for 4.5 ps, cooled it to 1400 K in 9 ps and then to 100 K, and relaxed it. r²SCAN at 500 eV (PAW, Γ point, dipole correction) then relaxed it for up to 12 steps, towards 0.12 eV/Å. Atoms tagged 0 stayed where the potentials put them, and those tagged 2 moved as one body. The undoped stacks' and crystalline oxides' values were calculated beforehand in the DFT code, with the same PAW files. A threshold shift is the vacuum step of a blank, which is the same stack with a layer of HfO₂, less this stack's. The blank's layer has as many cations as this one. What HSE06 adds to the blank is taken from a blank with eight. No cell was tested for whether bonds still join the silica to the hafnia.", "check_against_measurements": "At this dose the method failed its check. With La, Al and Y, mean shifts from the blank were 0.165 V off, where predicting no shift gives 0.166, though the three came out in the measured order. From the stack with no layer, which wasn't the check's zero, they were 0.05 V off. The measured values were interpolated or scaled from other doses, and the other elements and quantities are unchecked at this one. No measured shift was compared for Ga. No measured shift was compared for Sn.", "limits": "There is no silicon channel, gate metal or fixed charge, and the layer was put at the interface by hand. The potentials have no explicit long-range electrostatics. PET-MAD's energies favour large dipoles more than r²SCAN's do, so it probably exaggerates differences between layers. The slab's free faces can set its gap. The melt's height is fixed by an assumed volume for each oxide, which the added thickness mostly repeats.", "note": "This is one small glass. Its step scatters from glass to glass by 0.6 to 1.2 V, depending on the layer, so only the mean of many is a prediction. A state's shares are as the DFT code divides it among the atoms, and another division would give other shares.", "zero_of_the_shifts": "The blank only adds HfO₂ to HfO₂, which should shift nothing, yet its vacuum step lies 0.21 ± 0.05 V from that of the stack with no layer, for an unknown cause. So the zero of these shifts is unsure by about that much, and those from the blank were mostly more negative than the measured ones.", "threshold_shift_of_all_cells_V": {"mean": 0.028, "standard_error": 0.079, "cells": 119, "mean_from_the_stack_with_no_layer": 0.277}, "left_out_of_the_mean_because": "the gap was under 0.2 eV", "r2SCAN": {"vacuum_step_hafnia_less_silica_eV": -0.496, "slab_gap_eV": 0.029, "highest_filled_state_shares": {"Si": 0.01, "O": 0.75, "Hf": 0.03, "Ga": 0.0, "Sn": 0.21}, "lowest_empty_state_shares": {"Si": 0.0, "O": 0.78, "Hf": 0.03, "Ga": 0.0, "Sn": 0.18}, "threshold_shift_V": -0.515, "largest_force_left_eV_per_angstrom": 0.067, "dopants": {"Ga": {"effective_coordination_number": 4.03, "oxygen_bond_angstrom": 1.898, "share_of_its_oxygens_on_Si": 0.44, "share_of_its_oxygens_on_Hf": 0.89}, "Sn": {"effective_coordination_number": 3.95, "oxygen_bond_angstrom": 2.047, "share_of_its_oxygens_on_Si": 0.29, "share_of_its_oxygens_on_Hf": 0.71}}, "Si_O_Si_bridges": 41, "oxygens_on_one_Si": 13, "O_O_bonds": 0}, "structure_from_the_learned_potentials": {"cell_angstrom": [10.5, 10.5, 28.0], "elements": "Si O Si Si Si O O O O Si O O Si O O O O O Si O O Si O O Si Si O Si O Si O O O O Si O O Si O Si O O O Si Si O Si Si Si O Si O O O Si O O O O O O O O Si O O O O O Si O O Hf O Hf O O O O O O Hf O O O Hf Hf O Hf O O Hf Hf Hf O O Hf O Hf O O Hf Hf Hf O Hf O O O Hf O O Hf Hf Hf O O O O O O Hf O O Hf O O O O O O O O O O Hf O O Hf Hf O O O O O O Ga O O O Sn O Ga Sn O", "tags": "00001001110001000001110011011001110110111000011011000011100110111100100022121212221221212222211121112112212222112212212112211122222111111211111111111111111", "positions_angstrom": [[8.664, 9.329, 6.336], [10.185, 8.838, 6.275], [7.684, 6.596, 6.189], [7.259, 2.282, 8.615], [7.955, 8.916, 11.575], [2.057, 10.131, 6.257], [5.978, 1.662, 7.821], [2.711, 5.624, 11.384], [4.539, 7.531, 11.952], [2.76, 2.36, 9.238], [9.453, 3.037, 5.342], [3.985, 9.291, 7.732], [4.941, 5.082, 6.362], [10.274, 0.097, 9.319], [10.035, 4.465, 7.591], [1.264, 8.725, 8.321], [8.048, 9.364, 7.856], [1.68, 3.224, 8.388], [7.469, 8.053, 8.655], [4.414, 9.829, 13.271], [3.613, 7.268, 9.515], [2.886, 1.68, 16.858], [6.226, 5.941, 5.846], [8.746, 0.332, 5.725], [5.235, 4.366, 9.3], [3.972, 6.456, 10.885], [8.416, 2.32, 7.499], [9.309, 0.84, 10.429], [4.125, 3.196, 9.447], [5.539, 1.998, 6.275], [4.389, 0.881, 6.005], [0.336, 6.381, 12.226], [8.447, 7.899, 12.642], [7.924, 1.409, 9.802], [3.386, 0.126, 7.046], [2.209, 1.922, 10.69], [0.522, 5.008, 10.008], [2.026, 5.938, 6.209], [8.895, 10.247, 11.53], [4.922, 9.115, 11.879], [6.72, 3.683, 9.226], [6.88, 1.986, 5.352], [7.811, 8.13, 5.588], [4.512, 8.522, 9.033], [0.859, 4.606, 8.505], [10.156, 1.988, 11.152], [1.117, 2.206, 11.899], [1.22, 8.806, 6.699], [1.144, 5.232, 11.508], [5.157, 5.382, 10.542], [9.922, 4.499, 5.962], [8.8, 5.603, 5.567], [1.813, 5.718, 7.81], [5.887, 7.891, 8.515], [6.754, 6.594, 14.961], [1.121, 3.791, 12.263], [6.486, 9.477, 11.828], [4.932, 5.23, 7.966], [3.539, 5.602, 5.744], [1.377, 9.112, 11.057], [1.357, 1.266, 13.157], [0.9, 5.006, 5.446], [4.515, 9.542, 10.325], [0.867, 9.46, 9.675], [8.026, 8.147, 10.133], [8.343, 6.285, 14.648], [4.967, 3.49, 6.051], [1.839, 7.519, 5.956], [6.119, 7.894, 14.272], [8.409, 1.913, 5.928], [7.998, 6.759, 7.803], [3.024, 1.074, 8.29], [6.227, 5.187, 21.132], [7.339, 3.437, 20.842], [5.295, 0.734, 14.701], [10.06, 10.434, 20.644], [8.997, 4.518, 18.185], [7.669, 1.688, 22.656], [5.72, 2.547, 13.904], [4.86, 1.684, 22.608], [10.059, 3.43, 20.64], [3.563, 10.434, 22.231], [5.968, 5.267, 14.542], [2.09, 10.433, 20.839], [7.34, 10.439, 20.842], [9.72, 10.287, 18.526], [0.975, 1.684, 21.121], [6.075, 8.622, 18.921], [0.977, 8.684, 21.124], [2.418, 8.685, 22.653], [2.418, 1.687, 22.647], [8.815, 3.434, 22.229], [0.977, 5.183, 21.122], [7.266, 3.487, 18.26], [0.65, 1.467, 19.049], [0.222, 9.075, 14.211], [6.228, 8.688, 21.13], [3.871, 1.007, 18.032], [7.369, 7.157, 18.355], [6.713, 5.319, 19.069], [4.811, 10.437, 20.648], [0.175, 7.069, 18.512], [9.267, 4.977, 16.127], [8.814, 10.436, 22.231], [7.671, 5.185, 22.658], [0.219, 3.329, 18.392], [10.112, 1.685, 22.6], [4.861, 5.186, 22.606], [2.089, 6.934, 20.84], [6.224, 1.687, 21.131], [0.296, 5.889, 14.908], [6.158, 1.401, 16.471], [3.563, 6.933, 22.232], [3.561, 3.434, 22.231], [8.2, 1.242, 16.224], [10.058, 6.933, 20.64], [4.861, 8.684, 22.603], [3.838, 2.007, 15.56], [2.418, 5.184, 22.652], [8.882, 8.414, 18.871], [6.114, 1.805, 19.063], [8.817, 6.935, 22.232], [7.671, 8.691, 22.657], [9.459, 1.835, 14.649], [5.702, 10.424, 17.954], [6.622, 6.805, 16.58], [4.81, 6.935, 20.647], [10.113, 5.182, 22.597], [4.81, 3.434, 20.648], [2.09, 3.436, 20.835], [10.113, 8.68, 22.6], [7.675, 10.32, 17.671], [0.806, 8.923, 18.99], [3.0, 7.483, 14.729], [2.547, 3.003, 17.825], [9.985, 7.353, 13.72], [0.872, 5.167, 19.088], [7.339, 6.938, 20.847], [2.138, 6.034, 15.657], [5.171, 3.758, 15.514], [9.248, 6.724, 17.149], [9.831, 10.463, 16.49], [5.295, 3.783, 17.559], [4.855, 9.7, 16.107], [0.311, 3.803, 16.472], [7.274, 0.491, 14.369], [4.474, 8.418, 14.796], [7.661, 3.553, 16.171], [1.742, 0.766, 16.254], [1.716, 6.908, 17.302], [0.453, 0.443, 14.784], [8.849, 2.007, 18.091], [4.282, 2.803, 18.761], [7.804, 2.165, 13.185], [3.446, 4.626, 15.485]]}, "structure_after_r2SCAN": {"cell_angstrom": [10.5, 10.5, 28.0], "elements": "Si O Si Si Si O O O O Si O O Si O O O O O Si O O Si O O Si Si O Si O Si O O O O Si O O Si O Si O O O Si Si O Si Si Si O Si O O O Si O O O O O O O O Si O O O O O Si O O Hf O Hf O O O O O O Hf O O O Hf Hf O Hf O O Hf Hf Hf O O Hf O Hf O O Hf Hf Hf O Hf O O O Hf O O Hf Hf Hf O O O O O O Hf O O Hf O O O O O O O O O O Hf O O Hf Hf O O O O O O Ga O O O Sn O Ga Sn O", "tags": "00001001110001000001110011011001110110111000011011000011100110111100100022121212221221212222211121112112212222112212212112211122222111111211111111111111111", "positions_angstrom": [[8.664, 9.329, 6.336], [10.185, 8.838, 6.275], [7.684, 6.596, 6.189], [7.259, 2.282, 8.615], [7.954, 8.846, 11.607], [2.057, 10.131, 6.257], [5.978, 1.662, 7.821], [2.71, 5.554, 11.33], [4.513, 7.461, 11.95], [2.755, 2.355, 9.232], [9.453, 3.037, 5.342], [3.985, 9.291, 7.732], [4.941, 5.082, 6.362], [10.234, 0.044, 9.36], [10.035, 4.465, 7.591], [1.264, 8.725, 8.321], [8.048, 9.364, 7.856], [1.68, 3.224, 8.388], [7.469, 8.053, 8.655], [4.389, 9.682, 13.3], [3.61, 7.262, 9.506], [2.924, 1.506, 16.795], [6.226, 5.941, 5.846], [8.746, 0.332, 5.725], [5.234, 4.35, 9.29], [3.961, 6.412, 10.851], [8.416, 2.32, 7.499], [9.276, 0.809, 10.439], [4.122, 3.184, 9.457], [5.539, 1.998, 6.275], [4.389, 0.881, 6.005], [0.358, 6.307, 12.242], [8.497, 7.843, 12.662], [7.902, 1.392, 9.81], [3.386, 0.126, 7.046], [2.166, 1.889, 10.666], [0.495, 4.964, 10.014], [2.026, 5.938, 6.209], [8.818, 10.258, 11.592], [4.902, 9.032, 11.877], [6.725, 3.682, 9.222], [6.88, 1.986, 5.352], [7.811, 8.13, 5.588], [4.512, 8.522, 9.033], [0.859, 4.606, 8.505], [10.104, 1.957, 11.194], [1.101, 2.16, 11.888], [1.22, 8.806, 6.699], [1.15, 5.167, 11.494], [5.167, 5.365, 10.533], [9.922, 4.499, 5.962], [8.8, 5.603, 5.567], [1.813, 5.718, 7.81], [5.887, 7.891, 8.515], [6.789, 6.379, 14.935], [1.127, 3.736, 12.272], [6.474, 9.379, 11.875], [4.932, 5.23, 7.966], [3.539, 5.602, 5.744], [1.351, 9.07, 11.07], [1.331, 1.198, 13.138], [0.9, 5.006, 5.446], [4.521, 9.519, 10.344], [0.846, 9.415, 9.687], [8.044, 8.153, 10.136], [8.388, 6.125, 14.647], [4.967, 3.49, 6.051], [1.839, 7.519, 5.956], [6.127, 7.676, 14.27], [8.409, 1.913, 5.928], [7.998, 6.759, 7.803], [3.024, 1.074, 8.29], [6.236, 4.956, 21.084], [7.348, 3.206, 20.793], [5.292, 0.456, 14.759], [10.07, 10.204, 20.596], [9.036, 4.198, 18.108], [7.679, 1.457, 22.607], [5.895, 2.261, 13.872], [4.87, 1.453, 22.559], [10.068, 3.199, 20.592], [3.572, 10.203, 22.182], [6.081, 5.024, 14.462], [2.1, 10.202, 20.79], [7.35, 10.208, 20.794], [9.764, 10.112, 18.51], [0.985, 1.453, 21.073], [6.099, 8.379, 18.868], [0.986, 8.453, 21.075], [2.428, 8.454, 22.605], [2.427, 1.456, 22.598], [8.824, 3.203, 22.18], [0.986, 4.952, 21.074], [7.258, 3.25, 18.29], [0.685, 1.234, 18.969], [0.267, 8.934, 14.199], [6.237, 8.457, 21.082], [3.872, 0.816, 17.978], [7.404, 6.915, 18.335], [6.765, 5.088, 19.025], [4.82, 10.206, 20.599], [0.279, 6.826, 18.454], [9.282, 4.727, 16.077], [8.824, 10.206, 22.182], [7.681, 4.954, 22.61], [0.297, 3.106, 18.332], [10.122, 1.454, 22.552], [4.871, 4.955, 22.558], [2.099, 6.703, 20.792], [6.234, 1.456, 21.083], [0.322, 5.699, 14.929], [6.186, 1.134, 16.489], [3.573, 6.702, 22.184], [3.57, 3.203, 22.182], [8.204, 1.064, 16.216], [10.067, 6.702, 20.592], [4.87, 8.453, 22.555], [3.922, 1.827, 15.51], [2.427, 4.953, 22.604], [8.907, 8.247, 18.798], [6.104, 1.573, 19.026], [8.826, 6.704, 22.183], [7.68, 8.46, 22.609], [9.372, 1.658, 14.509], [5.686, 10.194, 18.008], [6.653, 6.528, 16.562], [4.819, 6.704, 20.599], [10.122, 4.952, 22.548], [4.819, 3.204, 20.6], [2.099, 3.205, 20.787], [10.122, 8.449, 22.551], [7.708, 10.095, 17.71], [0.816, 8.71, 18.929], [2.98, 7.283, 14.651], [2.563, 2.824, 17.752], [10.005, 7.203, 13.748], [0.898, 4.93, 19.022], [7.348, 6.707, 20.799], [2.197, 5.813, 15.612], [5.276, 3.557, 15.486], [9.282, 6.421, 17.198], [9.865, 10.379, 16.43], [5.322, 3.549, 17.529], [4.863, 9.448, 16.115], [0.282, 3.479, 16.379], [7.28, 0.128, 14.412], [4.475, 8.178, 14.769], [7.658, 3.283, 16.159], [1.815, 0.59, 16.135], [1.821, 6.679, 17.271], [0.476, 0.297, 14.722], [8.809, 1.745, 18.111], [4.269, 2.611, 18.736], [7.787, 1.662, 13.159], [3.571, 4.456, 15.461]]}, "run_times": ["melt and quench of 2 cells with the learned potential PET-MAD, 64 runs (155 atoms): 1,915 to 4,981 s each on 4 vCPUs (AMD EPYC, Intel Xeon).", "r²SCAN relaxation, 128 runs (155 atoms): 108 to 999 s each on 16 vCPUs (AMD EPYC, Intel Xeon).", "HSE06 single point, 4 runs (155 atoms): 549 to 798 s each on 16 vCPUs (AMD EPYC, Intel Xeon)."]}